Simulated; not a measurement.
{"formula": "KI", "space_group": "Fm-3m", "property": "the optical frequencies, with the atoms that move in each", "method": {"name": "lattice dynamics at Γ, starting from the crystal as relaxed in r²SCAN+rVV10", "program": "our DFT code", "run_in": "r²SCAN+rVV10", "as_run": ["Our DFT code calculated the vibrations at Γ from displacements in r²SCAN+rVV10, for the relaxed crystal."], "in_general": "The harmonic frequencies at the zone centre of the primitive cell are calculated in the ground state's own method and magnetic order, for a metal or an insulator. They leave out the longitudinal shift, anharmonicity and the rest of the zone, so they can't show that a crystal is stable. Against 15 or more crystals' measurements, r²SCAN's and HSE06's highest frequency was typically 2 or 3% off, more if soft. Our DFT code gives the force constants, or VASP the forces on displaced atoms, from which our own scripts take them. The scripts impose the crystal's symmetry and the acoustic sum rule, and find the modes."}, "notes": ["Our DFT code calculated the vibrations at Γ from displacements in r²SCAN+rVV10, for the relaxed crystal."], "structure": {"cell": {"a": 7.006}, "sites": [["K", "4a", 0, 0, 0], ["I", "4b", 0.5, 0.5, 0.5]], "relaxed_in": "r²SCAN+rVV10", "starting_structure": "a measured one from the Crystallography Open Database"}, "values": {"lowest_optical_vibration_at_Γ_in_cm⁻¹": 110, "highest_vibration_at_Γ_without_the_longitudinal_shift_in_cm⁻¹": 110}, "notes_on_the_results": {"notes": ["Optical vibrations at Γ in cm⁻¹: 110 (×3). Its kinetic energy is 76% K and 24% I. In a polar crystal these are the transverse frequencies.", "Each element's frequency in cm⁻¹, if one of its atoms moved in every primitive cell, all in step, with the other atoms held, as a root mean square over sites and directions: K 96 and I 53. The root mean square of all the frequencies at Γ, with the three acoustic ones as zero, is 78 cm⁻¹."]}, "run_times": {"this_calculation": ["Our DFT code, r²SCAN+rVV10 finite-difference Γ-point phonons with their ground state (2 atoms, 5×5×5 k-mesh): 37 s on 4 vCPUs (Intel Xeon)."]}}